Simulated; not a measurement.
{"formula": "Li3AuO3", "space_group": "P4_2/mnm", "property": "Mössbauer parameters", "of": {"nucleus": "197Au"}, "method": {"name": "r²SCAN", "program": "dft", "known_error": "Those of linear gold(I) were 11 to 38% too small, and those of square-planar gold(III) up to 1.9 mm/s off, most of all where the measured one is near zero."}, "notes": ["Spin–orbit coupling is left out, which can move the gradients at and beside Au. In our tests it moved some heavy elements' by next to nothing, and Bi's in Bi₂Se₃ by over half.", "The remaining notes are on the crystal's structure and ground state.", "In our tests on compounds of Rh, Ir, Pd, Pt or Au with oxygen or a halogen, the gap in r²SCAN was typically 30 to 50% narrower than HSE06's, which may itself be too wide."], "structure": {"cell": {"a": 9.11, "c": 3.56}, "sites": [["Li", "4f", 0.1674, 0.1674, 0], ["Li", "8i", 0.1411, 0.5917, 0], ["Au", "4f", 0.3819, 0.3819, 0], ["O", "4g", 0.3931, 0.6069, 0], ["O", "8i", 0.1636, 0.381, 0]], "relaxed_in": "r²SCAN", "starting_structure": "a measured one from the Crystallography Open Database"}, "values": {"sites": {"Au": {"isomer_shift_mm_per_s": null, "quadrupole_splitting_mm_per_s": 1.35, "Vzz_1e21_V_per_m2": 12.2, "asymmetry": 0.55, "Vzz_axis": "along c"}}}, "measured": ["The measured quadrupole splitting of its Au atoms is 2.27 mm/s, at 4.2 K, by Mössbauer spectroscopy (quoted by Schwerdtfeger et al., The Journal of Chemical Physics, 2005)."], "ground_state": {"method": "r²SCAN", "program": "dft", "energy_above_hull_meV_per_atom": 0, "magnetic_order": "none"}, "notes_on_the_results": {"notes": ["The parameters are for atoms at rest. Velocities are for the γ ray of 77.3 keV. The splitting has the sign of eQVzz, for the ground level's tabulated quadrupole moment Q of +547 mb (Stone, IAEA, INDC(NDS)-0833, 2021).", "At Au the isomer shift comes out as +1.69 mm/s.", "By Löwdin's projections in the DFT code, Au's d orbitals hold 9.04 electrons, and dxy + dx²−y² − (dxz + dyz)/2 − dz² is −0.67, with z along the axis of Vzz. These counts move charge from anions to cations, so they compare only between sites with like neighbours, and to about 0.03 electron. A positive imbalance makes Vzz more positive, but uneven p orbitals, which aren't counted, often outweigh it.", "The isomer shift is against a source in Pt, from the density at the nucleus by a straight line that is fitted to the measured shifts of 12 sites. It misses those by nearly a fifth of their range, so the shift isn't given as a value."]}, "run_times": {"this_property": ["r²SCAN single point with electric field gradients (28 atoms, 126 k-points): 31 s on 4 vCPUs (Intel Xeon).", "r²SCAN single point (28 atoms, 126 k-points): 22 s on 4 vCPUs (AMD EPYC).", "Together these used 3.5 vCPU-minutes."]}}